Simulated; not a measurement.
{"formula": "C14H26N2O10", "space_group": "P1", "property": "band gap under pressure", "method": {"name": "r²SCAN+rVV10, from cells of slightly less and more volume with the shape and atoms relaxed, at 0 K", "program": "dft", "known_error": "In our tests of r²SCAN on nine mostly stiff crystals without moments, the gap's dE/d ln V was on average 1.0 eV from the measured one and its dE/dP 7 meV per GPa, though a soft crystal's error per GPa can be many times that."}, "notes": ["Its molecules, chains or layers are only weakly bound to one another, so the modulus, and any slope per GPa, is rough.", "The remaining notes are on the crystal's structure and ground state.", "In a crystal of molecules, the gap in r²SCAN+rVV10 was typically 35 to 45% narrower than by G₀W₀ in our tests."], "structure": {"cell": {"a": 5.803, "b": 7.497, "c": 10.626, "alpha": 69.17, "beta": 73.63, "gamma": 86.11}, "sites": [["C", "1a", 0, 0, 0], ["C", "1a", 0.0017, 0.9561, 0.6976], ["C", "1a", 0.188, 0.0521, 0.8592], ["C", "1a", 0.2089, 0.9341, 0.7643], ["C", "1a", 0.2173, 0.2934, 0.2377], ["C", "1a", 0.288, 0.6352, 0.1741], ["C", "1a", 0.332, 0.1024, 0.2575], ["C", "1a", 0.5228, 0.4016, 0.314], ["C", "1a", 0.5729, 0.8688, 0.3887], ["C", "1a", 0.6366, 0.2094, 0.336], ["C", "1a", 0.6797, 0.4288, 0.839], ["C", "1a", 0.6965, 0.5512, 0.6854], ["C", "1a", 0.8767, 0.4958, 0.5723], ["C", "1a", 0.88, 0.4743, 0.8926], ["H", "1a", 0.0854, 0.2947, 0.3337], ["H", "1a", 0.1065, 0.4877, 0.6739], ["H", "1a", 0.164, 0.2014, 0.8005], ["H", "1a", 0.1343, 0.3288, 0.1522], ["H", "1a", 0.2062, 0.7814, 0.8272], ["H", "1a", 0.1503, 0.6329, 0.2688], ["H", "1a", 0.1942, -0.0083, 0.2889], ["H", "1a", 0.2066, 0.6571, 0.0894], ["H", "1a", 0.3607, 0.049, 0.882], ["H", "1a", 0.3232, 0.0409, 0.4641], ["H", "1a", 0.3272, 0.4583, 0.8857], ["H", "1a", 0.3904, 0.4055, 0.409], ["H", "1a", 0.4272, 0.7446, 0.1434], ["H", "1a", 0.4333, 0.7568, 0.4286], ["H", "1a", 0.4633, 0.1009, 0.1613], ["H", "1a", 0.5592, -0.0307, 0.6978], ["H", "1a", 0.5342, 0.453, 0.109], ["H", "1a", 0.5211, 0.5456, 0.6685], ["H", "1a", 0.6726, 0.8482, 0.4649], ["H", "1a", 0.662, 0.5117, 0.2815], ["H", "1a", 0.6938, 0.8723, 0.2886], ["H", "1a", 0.699, 0.2775, 0.8475], ["H", "1a", 0.7138, 0.1736, 0.4239], ["H", "1a", 0.7365, 0.6998, 0.6688], ["H", "1a", 0.7732, 0.2083, 0.2417], ["H", "1a", 0.7878, 0.9113, 0.9204], ["O", "1a", 0.0425, -0.0082, 0.5696], ["O", "1a", 0.0375, 0.0356, 0.0962], ["O", "1a", 0.0927, 0.4965, 0.8098], ["O", "1a", 0.0995, 0.4718, 0.5819], ["O", "1a", 0.4247, -0.0115, 0.6555], ["O", "1a", 0.459, 0.4528, 0.9283], ["O", "1a", 0.7897, 0.9289, 0.7814], ["O", "1a", 0.7941, 0.9194, 0.0156], ["O", "1a", 0.8226, 0.4802, 0.4738], ["O", "1a", 0.8319, 0.482, 0.0117], ["N", "1a", 0.4003, 0.4465, 0.2011], ["N", "1a", 0.4567, 0.0554, 0.3694]], "relaxed_in": "r²SCAN+rVV10", "starting_structure": "a measured one from the Crystallography Open Database"}, "values": {"gap_slope_with_pressure_meV_per_GPa": -110, "gap_slope_with_log_volume_eV": 1.78, "least_direct_gap_slope_with_log_volume_eV": 1.47, "hydrostatic_bulk_modulus_GPa": 16.3}, "ground_state": {"method": "r²SCAN+rVV10", "program": "dft", "energy_above_hull_meV_per_atom": 146, "band_gap_eV": 5.19, "magnetic_order": "none"}, "notes_on_the_results": {"notes": ["With 2% less and more volume (steps of 0.02 in ln V), and the shape and atoms relaxed, the pressure changes by +0.36 and −0.30 GPa, which is a bulk modulus of 16.3 GPa. Each 1% of volume changes a by 0.17%, b by 0.61% and c by 0.12%, and the angles too.", "The r²SCAN+rVV10 gap changes by −36 meV when squeezed and by +35 meV when stretched, so dE/d ln V is 1.78 eV and dE/dP is −109.7 meV per GPa.", "The least direct gap changes by −30 meV when squeezed and by +29 meV when stretched, so its dE/d ln V is 1.47 eV and its dE/dP is −90.4 meV per GPa.", "The remaining notes are on the crystal's structure and ground state.", "Its volume ends 7% smaller than in the measured structure from which it began. The calculation leaves out thermal and zero-point expansion."]}, "run_times": {"this_property": ["r²SCAN+rVV10 relaxation in a fixed cell, 11 runs (52 atoms, 120 k-points): from 27 s (1 step) to 3.4 min (10 steps) on 16 vCPUs, summing to 17 min.", "r²SCAN+rVV10 single point with band energies, 3 runs (52 atoms, bands at 78 k-points): from 17 s to 21 s (both of those: 36 k-points) on 16 vCPUs (AMD EPYC), summing to 57 s.", "Together these used 4.8 vCPU-hours."]}}